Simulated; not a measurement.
{"material": "amorphous SiO₂/largely crystalline HfO₂ with an oxide layer of 75% Sc and 25% Zr", "family": "dipole layers between amorphous silica and largely crystalline hafnia", "design": {"dopant": "Sc", "codopant": "Zr", "share": 25}, "added_cations_1e14_per_cm2": {"Sc": 5.44, "Zr": 1.81}, "method": "Learned potentials made this structure. NEP89 quenched the two films, and PET-MAD relaxed them, and then, with every mass set to 25 u, melted the middle of the stack at 5000 K, held it at 3200 K for 4.5 ps, cooled it to 1400 K in 9 ps and then to 100 K, and relaxed it. r²SCAN at 500 eV (PAW, Γ point, dipole correction) then relaxed it for up to 12 steps, towards 0.12 eV/Å. Atoms tagged 0 stayed where the potentials put them, and those tagged 2 moved as one body. The undoped stacks' and crystalline oxides' values were calculated beforehand in the DFT code, with the same PAW files. A threshold shift is the vacuum step of a blank, which is the same stack with a layer of HfO₂, less this stack's.", "check_against_measurements": "This method missed its check: for six elements, differences between mean shifts were 0.32 V off, where 0.25 was allowed and predicting no change gives 0.44. That supports a large change's direction, and not its size. The other quantities are unchecked. Measured with Sc alone, in other stacks: −0.05 V for a whole film of its oxide, with fixed charge taken out (Adachi et al., ECS Transactions 11(4), 157, 2007). No measured shift was compared for Zr.", "limits": "There is no silicon channel, gate metal or fixed charge, and the layer was put at the interface by hand. The potentials have no explicit long-range electrostatics. PET-MAD's energies favour large dipoles more than r²SCAN's do, so it probably exaggerates differences between layers. The slab's free faces can set its gap. The melt's height is fixed by an assumed volume for each oxide, which the added thickness mostly repeats.", "note": "This is one small glass. Its step scatters from glass to glass by 0.6 to 1.2 V, depending on the layer, so only the mean of many is a prediction. A state's shares are as the DFT code divides it among the atoms, and another division would give other shares.", "zero_of_the_shifts": "The blank only adds HfO₂ to HfO₂, which should shift nothing, yet its vacuum step lies 0.26 ± 0.05 V from that of the stack with no layer, for an unknown cause. So the zero of these shifts is unsure by about that much, and those from the blank were mostly more negative than the measured ones. This layer's mean shift is negative from the blank and positive from the stack with no layer, so the calculation doesn't show which way it moves a threshold.", "threshold_shift_of_all_cells_V": {"mean": -0.124, "standard_error": 0.065, "cells": 127, "mean_from_the_stack_with_no_layer": 0.14}, "r2SCAN": {"vacuum_step_hafnia_less_silica_eV": -2.902, "slab_gap_eV": 3.162, "highest_filled_state_shares": {"O": 0.95, "Si": 0.03, "Hf": 0.0, "Sc": 0.02, "Zr": 0.0}, "lowest_empty_state_shares": {"O": 0.4, "Si": 0.0, "Hf": 0.6, "Sc": 0.0, "Zr": 0.0}, "threshold_shift_V": 1.934, "largest_force_left_eV_per_angstrom": 0.093, "dopants": {"Sc": {"effective_coordination_number": 4.55, "oxygen_bond_angstrom": 2.06, "share_of_its_oxygens_on_Si": 0.5, "share_of_its_oxygens_on_Hf": 0.46}, "Zr": {"effective_coordination_number": 4.72, "oxygen_bond_angstrom": 2.05, "share_of_its_oxygens_on_Si": 0.4, "share_of_its_oxygens_on_Hf": 0.4}}, "Si_O_Si_bridges": 41, "oxygens_on_one_Si": 14, "O_O_bonds": 0}, "structure_from_the_learned_potentials": {"cell_angstrom": [10.5, 10.5, 29.0], "elements": "O O O Si O O Si O O Si Si Si O O Si Si O Si O Si O Si Si Si O O Si O Si O O O Si Si O O Si O O Si O O Si O O O O O O O O O O Si O Si Si O O Si O O O O O O O O Si O O O O Hf Hf O O O O O O O O Hf Hf O O Hf O O O Hf O O O O Hf Hf O O O O Hf O Hf O O O Hf O Hf Hf O O O O O Hf Hf Hf O O O Hf Hf O O Hf O Hf O O O Hf O Hf O O O O Hf O Hf O O O Sc O O Sc Sc O Zr O O Sc O O Zr O O Sc O Sc O", "tags": "011011110011110001000010000011011101011110111101000011001110011110001010212112212221211212111111112222111222212212111221122122111222221121122211111111111111111111111", "positions_angstrom": [[9.99, 1.163, 5.434], [6.74, 1.282, 10.95], [2.131, 6.923, 13.478], [6.334, 0.602, 7.224], [10.116, 8.222, 9.405], [7.309, 5.443, 13.288], [7.265, 2.776, 11.192], [0.183, 8.798, 11.923], [8.33, 4.993, 7.926], [7.31, 4.896, 9.19], [1.105, 2.88, 8.898], [4.469, 8.802, 9.911], [8.52, 9.9, 10.651], [0.223, 3.361, 10.186], [10.016, 8.405, 7.814], [2.273, 7.023, 7.044], [2.165, 5.665, 6.146], [8.013, 5.99, 11.895], [5.89, 4.426, 8.51], [10.462, 2.546, 6.223], [2.137, 4.033, 8.215], [7.879, 7.685, 6.0], [4.441, 4.176, 11.906], [8.198, 4.75, 6.31], [9.816, 9.944, 7.314], [5.176, 10.099, 6.672], [4.969, 8.501, 6.894], [7.59, 0.715, 6.205], [6.177, 1.682, 15.564], [7.274, 5.973, 10.415], [8.616, 7.689, 7.438], [6.021, 3.7, 11.751], [10.049, 3.64, 11.65], [10.069, 9.366, 10.573], [2.608, 6.528, 8.569], [7.791, 3.488, 9.849], [9.007, 10.452, 5.989], [2.575, 1.584, 14.252], [3.848, 4.991, 10.635], [7.042, 10.368, 10.206], [2.321, 0.675, 11.795], [3.49, 7.952, 6.449], [3.73, 6.639, 13.744], [9.479, 5.216, 11.684], [0.585, 10.496, 9.999], [6.79, 0.264, 15.125], [8.546, 9.016, 5.237], [8.672, 2.788, 12.051], [6.987, 0.029, 8.589], [0.841, 7.789, 7.093], [8.214, 6.169, 5.467], [1.482, 3.083, 5.862], [3.791, 7.563, 10.677], [3.362, 1.351, 12.833], [6.249, 7.796, 6.156], [5.566, 3.624, 7.111], [2.888, 6.281, 10.17], [4.81, 7.715, 13.322], [2.212, 1.785, 9.342], [2.477, 4.132, 6.63], [10.492, 2.224, 7.806], [7.242, 2.752, 16.244], [5.817, 9.379, 10.657], [3.322, 9.946, 9.696], [4.276, 5.134, 13.27], [5.664, 2.043, 7.424], [4.088, 3.887, 6.483], [4.992, 8.235, 8.483], [2.127, 0.43, 10.224], [6.736, 4.058, 6.063], [1.497, 6.186, 10.929], [9.41, 3.754, 5.88], [3.608, 0.447, 21.749], [8.998, 0.218, 19.598], [2.196, 5.704, 22.234], [5.334, 5.053, 16.318], [0.241, 3.908, 18.419], [8.817, 2.205, 23.714], [8.819, 9.201, 23.715], [2.303, 6.092, 20.109], [1.081, 0.454, 21.949], [6.332, 3.955, 21.949], [0.759, 9.205, 23.761], [6.676, 5.569, 17.778], [10.112, 0.453, 23.341], [3.541, 6.734, 15.396], [5.923, 3.886, 18.781], [2.197, 9.204, 22.234], [4.558, 0.333, 13.117], [8.818, 5.705, 23.716], [4.77, 5.977, 18.738], [9.251, 4.215, 19.71], [8.06, 2.214, 19.96], [2.762, 0.601, 17.949], [9.99, 8.798, 19.262], [1.511, 9.235, 15.647], [3.874, 7.521, 19.601], [6.851, 2.213, 18.226], [8.86, 7.448, 21.757], [3.567, 9.201, 23.707], [8.86, 0.449, 21.758], [0.758, 2.205, 23.762], [0.946, 7.326, 19.02], [4.888, 9.187, 18.89], [3.477, 5.473, 16.991], [6.333, 0.456, 21.949], [3.607, 3.951, 21.751], [1.079, 3.954, 21.946], [4.86, 7.454, 23.336], [0.24, 6.762, 17.223], [7.448, 9.205, 22.242], [2.195, 2.205, 22.234], [7.587, 9.243, 20.234], [6.006, 2.204, 23.762], [5.459, 1.213, 17.001], [8.26, 4.23, 18.018], [10.008, 6.118, 19.73], [4.86, 0.453, 23.334], [10.112, 3.953, 23.34], [1.454, 2.283, 18.241], [2.596, 2.172, 20.11], [1.082, 7.453, 21.948], [6.333, 7.455, 21.951], [4.199, 3.538, 19.722], [4.86, 3.953, 23.335], [6.007, 5.703, 23.763], [9.896, 3.617, 15.291], [6.249, 9.512, 16.893], [7.564, 5.667, 20.088], [7.447, 2.205, 22.241], [3.565, 2.202, 23.705], [3.567, 5.705, 23.706], [0.76, 5.703, 23.761], [10.112, 7.453, 23.34], [3.12, 3.742, 18.088], [8.394, 7.536, 19.647], [3.609, 7.449, 21.75], [5.149, 1.732, 19.609], [0.079, 1.204, 19.138], [8.857, 3.952, 21.758], [7.448, 5.704, 22.243], [6.007, 9.206, 23.762], [3.742, 0.238, 19.565], [2.701, 7.259, 17.86], [8.471, 7.423, 12.438], [3.653, 2.811, 12.18], [8.174, 7.072, 14.482], [7.15, 7.546, 18.053], [1.836, 4.839, 15.877], [9.777, 4.932, 16.635], [0.364, 6.931, 12.346], [10.183, 6.836, 14.531], [1.201, 3.229, 14.74], [1.286, 1.884, 16.328], [7.86, 5.638, 15.986], [6.539, 4.318, 14.813], [7.697, 0.261, 18.039], [5.477, 2.655, 14.51], [1.39, 7.341, 15.497], [4.506, 9.567, 15.875], [0.649, 3.485, 12.804], [2.685, 0.247, 15.909], [2.42, 9.028, 20.052], [5.464, 9.403, 14.042], [6.927, 8.338, 15.41]]}, "structure_after_r2SCAN": {"cell_angstrom": [10.5, 10.5, 29.0], "elements": "O O O Si O O Si O O Si Si Si O O Si Si O Si O Si O Si Si Si O O Si O Si O O O Si Si O O Si O O Si O O Si O O O O O O O O O O Si O Si Si O O Si O O O O O O O O Si O O O O Hf Hf O O O O O O O O Hf Hf O O Hf O O O Hf O O O O Hf Hf O O O O Hf O Hf O O O Hf O Hf Hf O O O O O Hf Hf Hf O O O Hf Hf O O Hf O Hf O O O Hf O Hf O O O O Hf O Hf O O O Sc O O Sc Sc O Zr O O Sc O O Zr O O Sc O Sc O", "tags": "011011110011110001000010000011011101011110111101000011001110011110001010212112212221211212111111112222111222212212111221122122111222221121122211111111111111111111111", "positions_angstrom": [[9.99, 1.163, 5.434], [6.791, 1.284, 10.952], [2.257, 6.995, 13.376], [6.334, 0.602, 7.224], [10.123, 8.217, 9.407], [7.395, 5.51, 13.205], [7.321, 2.777, 11.18], [0.266, 8.823, 11.887], [8.33, 4.993, 7.926], [7.31, 4.896, 9.19], [1.12, 2.869, 8.87], [4.488, 8.802, 9.908], [8.548, 9.906, 10.646], [0.24, 3.344, 10.155], [10.016, 8.405, 7.814], [2.273, 7.023, 7.044], [2.165, 5.665, 6.146], [8.09, 6.044, 11.815], [5.89, 4.426, 8.51], [10.462, 2.546, 6.223], [2.137, 4.033, 8.215], [7.879, 7.685, 6.0], [4.511, 4.186, 11.827], [8.198, 4.75, 6.31], [9.816, 9.944, 7.314], [5.176, 10.099, 6.672], [4.969, 8.501, 6.894], [7.59, 0.715, 6.205], [6.334, 1.695, 15.41], [7.302, 6.006, 10.378], [8.616, 7.689, 7.438], [6.092, 3.718, 11.738], [10.094, 3.664, 11.605], [10.098, 9.377, 10.554], [2.608, 6.528, 8.569], [7.822, 3.496, 9.839], [9.007, 10.452, 5.989], [2.693, 1.624, 14.148], [3.938, 5.001, 10.556], [7.068, 10.368, 10.197], [2.346, 0.682, 11.74], [3.49, 7.952, 6.449], [3.848, 6.677, 13.623], [9.535, 5.241, 11.622], [0.598, 10.506, 9.956], [6.932, 0.278, 14.957], [8.546, 9.016, 5.237], [8.723, 2.819, 12.047], [6.987, 0.029, 8.589], [0.841, 7.789, 7.093], [8.214, 6.169, 5.467], [1.482, 3.083, 5.862], [3.804, 7.564, 10.676], [3.434, 1.363, 12.714], [6.249, 7.796, 6.156], [5.566, 3.624, 7.111], [2.937, 6.268, 10.141], [4.963, 7.716, 13.207], [2.239, 1.777, 9.292], [2.477, 4.132, 6.63], [10.492, 2.224, 7.806], [7.4, 2.76, 16.091], [5.839, 9.381, 10.659], [3.341, 9.938, 9.668], [4.329, 5.147, 13.181], [5.664, 2.043, 7.424], [4.088, 3.887, 6.483], [4.992, 8.235, 8.483], [2.144, 0.425, 10.168], [6.736, 4.058, 6.063], [1.56, 6.109, 10.911], [9.41, 3.754, 5.88], [3.834, 0.464, 21.588], [9.185, 0.225, 19.43], [2.421, 5.721, 22.073], [5.483, 5.053, 16.176], [0.433, 3.931, 18.278], [9.042, 2.222, 23.553], [9.044, 9.218, 23.554], [2.514, 6.102, 19.964], [1.306, 0.471, 21.788], [6.557, 3.972, 21.788], [0.984, 9.222, 23.6], [6.849, 5.574, 17.61], [10.338, 0.47, 23.18], [3.682, 6.762, 15.278], [6.118, 3.895, 18.626], [2.422, 9.221, 22.074], [4.632, 0.349, 12.999], [9.043, 5.722, 23.556], [4.941, 5.983, 18.575], [9.428, 4.212, 19.538], [8.253, 2.235, 19.808], [2.945, 0.622, 17.799], [10.183, 8.826, 19.118], [1.645, 9.255, 15.557], [4.062, 7.533, 19.425], [7.03, 2.212, 18.066], [9.085, 7.465, 21.596], [3.792, 9.219, 23.546], [9.086, 0.466, 21.597], [0.983, 2.222, 23.601], [1.118, 7.34, 18.888], [5.067, 9.201, 18.703], [3.635, 5.485, 16.839], [6.558, 0.473, 21.788], [3.832, 3.968, 21.59], [1.304, 3.971, 21.785], [5.085, 7.471, 23.175], [0.373, 6.821, 17.113], [7.674, 9.222, 22.081], [2.42, 2.222, 22.073], [7.784, 9.248, 20.079], [6.231, 2.221, 23.602], [5.627, 1.225, 16.854], [8.446, 4.256, 17.855], [10.2, 6.123, 19.587], [5.085, 0.47, 23.174], [10.338, 3.97, 23.179], [1.639, 2.305, 18.094], [2.799, 2.187, 19.962], [1.307, 7.47, 21.787], [6.559, 7.472, 21.79], [4.394, 3.552, 19.549], [5.085, 3.971, 23.174], [6.232, 5.721, 23.602], [10.036, 3.6, 15.206], [6.382, 9.543, 16.741], [7.76, 5.684, 19.942], [7.672, 2.222, 22.08], [3.79, 2.219, 23.544], [3.792, 5.722, 23.545], [0.985, 5.72, 23.6], [10.338, 7.47, 23.179], [3.317, 3.733, 17.921], [8.584, 7.542, 19.477], [3.834, 7.467, 21.589], [5.344, 1.744, 19.444], [0.266, 1.225, 18.999], [9.083, 3.969, 21.597], [7.673, 5.722, 22.082], [6.232, 9.223, 23.601], [3.934, 0.255, 19.394], [2.866, 7.265, 17.723], [8.568, 7.472, 12.351], [3.719, 2.817, 12.059], [8.299, 7.11, 14.378], [7.336, 7.544, 17.908], [1.944, 4.885, 15.762], [9.951, 4.976, 16.478], [0.455, 6.943, 12.274], [10.31, 6.826, 14.445], [1.336, 3.25, 14.625], [1.434, 1.893, 16.208], [8.007, 5.642, 15.839], [6.676, 4.327, 14.67], [7.881, 0.275, 17.889], [5.609, 2.667, 14.38], [1.531, 7.364, 15.384], [4.647, 9.6, 15.722], [0.729, 3.53, 12.731], [2.834, 0.262, 15.76], [2.636, 9.057, 19.912], [5.6, 9.43, 13.881], [7.021, 8.35, 15.278]]}, "run_times": ["melt and quench of 2 cells with the learned potential PET-MAD, 64 runs (165 atoms): 1,986 to 4,777 s each on 4 vCPUs (AMD EPYC, Intel Xeon).", "r²SCAN relaxation, 128 runs (165 atoms): 116 to 967 s each on 16 vCPUs (AMD EPYC, Intel Xeon).", "HSE06 single point, 4 runs (165 atoms): 430 to 681 s each on 16 vCPUs (AMD EPYC)."]}